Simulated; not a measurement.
{"material": "amorphous Sb₅₇In₁₁Te₁₈Se₁₄", "family": "selector and phase-change alloys", "design": {"base": "Sb", "second": "In", "second_percent": 11, "third": "Se", "third_percent": 14, "fourth": "Te", "fourth_percent": 18}, "nominal_atomic_percent": {"In": 11.0, "Sb": 57.0, "Se": 14.0, "Te": 18.0}, "method": "One cell of this glass, which learned potentials quenched from the melt and DFT then relaxed. One cell's values scatter about the glass's. The melts were cooled under a load, which was chosen to bring six trial glasses near their measured densities. So fast a quench leaves more disorder than a real glass has, and the composition may really crystallise or unmix. VASP then calculated the cells in r²SCAN+rVV10 at one k-point, without spin. A cell counts as relaxed if no force is over 0.15 eV/Å. A learned potential proposes how the ions follow a strain or a field, and directions in which it slides are pinned. That can leave one cell's modulus a fifth too high. The moduli are Voigt's averages, an upper bound. Neighbours are counted within 0.4 Å of the sum of their covalent radii but not across four-membered rings, and their means are over the atoms. The mean bond length averages each kind of bond's median. The formation energy is from the elements' crystals and molecules, whose runs had their own cutoff and k-meshes, with no correction. The electrons' responses are plain r²SCAN's. The spectrum is of independent electrons on a finer mesh, with the empty bands raised by HSE06's shift. Tauc's line is fitted where α is 100,000 to 400,000 per cm. The index is at 1550 nm, from that spectrum alone. The index leaves out the defects' absorption, below the Tauc gap or under 0.25 eV in r²SCAN. A nearly gapless cell's index can be a fifth from the others'.", "check_against_measurements": {"summary": "Against measurements on chalcogenide films and glasses, this method's mean error, and its root-mean-square error in a change, were: density 3% low and 4% (32 cases, and 1 with no value); Young's modulus 14% low and 20% (32 cases); index 7% high and 11% (18 cases); dielectric constant κ 4% high and 24% (8 cases, and 2 with no value); Tauc gap 22% low and 29% (27 cases). Over amorphous materials of all sorts, they were 1% high and 2% for 50 bond lengths, and 1% high and 13% for 53 coordination numbers. Between like materials the Tauc gap did no better than predicting no change. There were too few cases to judge dielectric constant κ. No formation energy or thermal conductivity was compared.", "properties": {"density": {"bar": "met", "least_change_taken_as_resolved": "10%"}, "Young's modulus": {"bar": "missed, with an error in a change of 20%, against a bar of 13% and 44% for predicting no change", "least_change_taken_as_resolved": "22%"}, "refractive index": {"bar": "missed, with an error in a change of 11%, against a bar of 3.5% and 22% for predicting no change", "least_change_taken_as_resolved": "13%"}, "mean bond length": {"bar": "missed, with an error in a change of 2.7% among films, against a bar of 2% and 22% for predicting no change", "least_change_taken_as_resolved": "4%"}, "mean coordination number": {"bar": "missed, with an error in a change of 13% (15% among films), against a bar of 10% and 69% for predicting no change", "least_change_taken_as_resolved": "17%"}}, "failed": {"Tauc gap, between like materials": "an error in a change of 29%, against a bar of 9% and 24% for predicting no change"}}, "atoms_in_the_cell": {"In": 11, "Sb": 57, "Se": 14, "Te": 18}, "density_g_per_cm3": 6.103, "youngs_modulus_gpa": 32.443, "mean_coordination": 3.08, "mean_bond_length_angstrom": 2.887, "formation_energy_ev_per_atom": -0.041, "bulk_modulus_gpa": 23.37, "shear_modulus_gpa": 12.787, "failures": [], "structure_from_the_learned_potential": {"cubic_cell_side_angstrom": 14.494, "positions_angstrom": {"In": [[2.285, 1.347, 11.608], [12.356, 3.925, 11.568], [6.657, 3.457, 7.585], [2.319, 10.047, 11.687], [5.221, 0.79, 9.299], [11.809, 8.768, 12.496], [1.95, 13.64, 4.046], [6.918, 8.315, 0.611], [5.953, 1.465, 12.953], [10.534, 0.201, 12.343], [2.332, 6.342, 10.352]], "Sb": [[5.452, 12.668, 5.041], [6.416, 0.86, 5.55], [14.006, 4.321, 6.238], [2.688, 9.025, 2.925], [12.28, 12.776, 1.87], [12.195, 14.329, 9.55], [11.056, 11.52, 12.092], [8.383, 7.299, 12.607], [4.047, 6.439, 2.816], [12.15, 2.092, 0.436], [14.362, 0.314, 7.725], [1.582, 5.147, 2.321], [13.2, 8.578, 7.556], [2.066, 3.445, 4.547], [11.888, 5.607, 7.912], [0.653, 7.223, 14.026], [10.731, 2.975, 2.75], [1.272, 12.089, 0.564], [6.495, 4.761, 4.008], [7.43, 12.917, 0.264], [0.915, 12.529, 11.775], [9.07, 14.216, 6.94], [12.233, 5.263, 3.489], [0.728, 3.317, 8.676], [0.752, 6.905, 6.159], [10.278, 6.121, 5.455], [13.284, 12.583, 6.101], [3.527, 6.041, 6.091], [8.833, 3.774, 10.194], [7.816, 4.398, 1.467], [11.678, 0.651, 4.144], [6.652, 5.092, 11.889], [0.241, 1.367, 3.791], [4.964, 2.306, 3.397], [4.825, 11.548, 0.399], [10.758, 6.257, 1.133], [0.167, 7.462, 3.428], [6.805, 7.865, 5.505], [13.237, 11.723, 10.155], [2.027, 13.832, 9.516], [4.578, 8.47, 7.283], [3.481, 4.385, 8.472], [5.02, 12.804, 10.693], [8.633, 10.097, 6.191], [0.437, 10.891, 7.745], [7.083, 1.573, 1.442], [5.616, 6.791, 9.805], [4.2, 2.894, 0.48], [1.52, 3.021, 13.909], [7.057, 9.148, 10.723], [8.617, 0.478, 3.693], [8.091, 1.07, 9.336], [0.243, 0.86, 0.972], [5.399, 5.513, 0.215], [7.711, 13.682, 11.833], [7.781, 6.44, 7.858], [10.427, 10.464, 2.386]], "Se": [[10.508, 14.353, 0.606], [9.013, 11.594, 10.522], [14.332, 8.346, 11.826], [3.993, 13.921, 12.833], [2.699, 6.01, 12.92], [4.545, 2.778, 10.931], [11.402, 3.264, 9.066], [2.247, 8.76, 9.38], [2.138, 9.588, 0.042], [11.231, 1.44, 6.525], [13.312, 11.684, 14.237], [5.591, 9.904, 2.294], [14.337, 5.305, 10.109], [3.177, 13.333, 6.383]], "Te": [[4.084, 13.87, 2.236], [11.787, 8.909, 5.161], [10.725, 6.602, 10.992], [9.726, 3.057, 12.797], [8.954, 10.565, 14.388], [2.834, 10.029, 5.682], [12.315, 8.61, 0.85], [0.406, 11.387, 3.246], [8.105, 12.233, 3.359], [5.032, 9.314, 12.742], [10.995, 12.063, 7.678], [13.256, 4.843, 14.124], [8.72, 7.534, 2.76], [9.488, 8.694, 8.51], [13.426, 1.152, 11.873], [3.575, 1.526, 7.086], [8.752, 3.542, 5.353], [6.781, 11.881, 7.579]]}}, "structure_relaxed_by_dft": {"cubic_cell_side_angstrom": 14.671, "positions_angstrom": {"In": [[2.482, 1.462, 11.636], [12.422, 3.89, 11.611], [6.91, 3.392, 7.531], [2.156, 10.036, 11.719], [5.575, 0.763, 9.347], [11.708, 8.786, 12.675], [1.988, 13.833, 4.085], [7.376, 8.273, 0.684], [5.792, 1.577, 13.302], [10.691, 0.154, 12.57], [2.323, 6.344, 10.552]], "Sb": [[5.554, 12.741, 5.044], [6.505, 0.783, 5.521], [14.327, 4.306, 6.306], [2.825, 9.089, 2.861], [12.355, 12.982, 1.876], [12.418, 14.389, 9.65], [11.241, 11.698, 12.29], [8.551, 7.497, 12.78], [3.999, 6.407, 2.717], [12.375, 2.234, 0.402], [14.567, 0.31, 7.848], [1.366, 5.301, 2.369], [13.668, 8.617, 7.821], [1.983, 3.639, 4.596], [12.195, 5.597, 8.204], [0.439, 7.268, 14.246], [10.933, 3.103, 2.755], [1.255, 12.252, 0.638], [6.468, 4.659, 4.092], [7.368, 12.817, 0.029], [0.925, 12.584, 11.929], [9.293, 14.464, 6.95], [12.393, 5.394, 3.594], [0.986, 3.273, 8.744], [0.772, 6.961, 6.203], [10.509, 6.172, 5.731], [13.457, 12.789, 6.161], [3.578, 6.378, 6.408], [8.935, 3.983, 10.273], [7.733, 4.531, 1.504], [11.913, 0.752, 4.122], [6.896, 5.243, 11.996], [0.318, 1.425, 3.695], [5.056, 2.107, 3.332], [4.826, 11.338, 0.052], [10.772, 6.449, 1.37], [0.224, 7.737, 3.476], [6.536, 8.414, 5.621], [13.367, 11.746, 10.303], [2.057, 14.01, 9.693], [4.468, 8.911, 7.636], [3.631, 4.628, 8.701], [5.153, 12.988, 10.758], [8.613, 10.343, 6.367], [0.552, 11.066, 7.756], [7.234, 1.633, 1.418], [5.779, 6.959, 9.948], [4.054, 3.084, 0.474], [1.506, 3.113, 13.845], [7.065, 9.341, 10.99], [8.782, 0.579, 3.716], [8.425, 1.161, 9.358], [0.288, 0.923, 0.859], [5.305, 5.671, 0.161], [7.82, 13.727, 11.947], [7.744, 6.732, 7.697], [10.502, 10.751, 2.594]], "Se": [[10.613, 14.648, 0.638], [9.191, 11.817, 10.659], [14.417, 8.496, 12.075], [4.09, 14.097, 12.906], [2.564, 6.047, 13.136], [4.858, 2.742, 10.993], [11.587, 3.227, 9.066], [2.038, 8.706, 9.443], [2.002, 9.654, 0.302], [11.572, 1.453, 6.551], [13.443, 11.889, 14.443], [5.689, 9.846, 1.999], [14.61, 5.08, 10.297], [3.27, 13.424, 6.491]], "Te": [[4.2, 13.569, 2.389], [11.987, 8.813, 5.563], [10.952, 6.55, 10.743], [9.784, 3.018, 12.841], [9.179, 10.69, 0.017], [2.719, 10.346, 5.839], [12.396, 8.717, 0.897], [0.375, 11.579, 3.332], [8.305, 12.416, 3.55], [4.719, 9.128, 12.771], [11.17, 12.189, 7.687], [13.176, 4.989, 14.179], [8.774, 7.569, 3.113], [9.324, 8.864, 8.729], [13.507, 1.1, 12.023], [3.692, 1.312, 7.204], [8.911, 3.531, 5.286], [7.039, 12.292, 7.74]]}}, "run_times": ["melt and quench on a learned NEP in LAMMPS, and an anneal on PET-MAD-S 1.6, 6 runs (100 atoms): 840 to 1,375 s each on 4 vCPUs (AMD EPYC).", "r²SCAN+rVV10 relaxation in VASP, 6 runs (100 atoms): 366 to 1,377 s each on 16 vCPUs (AMD EPYC, Intel Xeon).", "r²SCAN response to a field in VASP, with no result, 3 runs: 76 to 25,064 s each on 16 vCPUs (AMD EPYC, Intel Xeon).", "r²SCAN+rVV10 elastic constants in VASP, 6 runs (100 atoms): 821 to 1,254 s each on 16 vCPUs (AMD EPYC, Intel Xeon).", "HSE06 levels in VASP, 4 runs (100 atoms): 177 to 263 s each on 16 vCPUs (AMD EPYC, Intel Xeon).", "r²SCAN optical spectrum in VASP, 4 runs (100 atoms): 378 to 702 s each on 16 vCPUs (AMD EPYC, Intel Xeon).", "r²SCAN response to a field in VASP (100 atoms): 8,251 s on 16 vCPUs (AMD EPYC).", "r²SCAN+rVV10 force constants in VASP (100 atoms): 972 s on 16 vCPUs (AMD EPYC)."]}